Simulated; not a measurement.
{"formula": "Ba2SrIrO6", "space_group": "C2/m", "property": "surface energy and band edges", "of": {"face": "(1 1 -1)", "terminations": ["O, with 2 Ba at 0.23 Å beneath it as cut", "O, with SrIrO2 at 0.26 Å beneath it as cut"]}, "method": {"name": "r²SCAN on a slab", "program": "dft", "known_error": "Magnets with a gap are untested, and on ten faces of other crystals ionisation energies were on average 0.8 eV too low in r²SCAN and 0.4 eV off in HSE06, and up to 1.7 and 1.1 too low."}, "notes": ["Those differ slightly, which adds to the error of any difference between the runs, and can by itself fail a check.", "The slab was started in the crystal's magnetic order, and no other was tried at the face.", "The band edges are the crystal's own, and leave out the face's states in the gap, which either side may hold.", "The moments are sizes, for each element's outermost atoms, however deep those lie. Each is within a sphere whose radius is about 0.4 of its atom's shortest bond, so a change in that bond at the face changes the value by that alone.", "The cut breaks 19.1 Ba–O (2.73 to 3.32 Å), 2.7 Ir–O (1.93 Å) and 2.7 Sr–O (2.40 Å) bonds per nm², besides 2.7 Ba–O (3.41 Å) contacts, for the two new faces together.", "The slab's two sides differ, so its energy and stress are their means, and any pair of numbers is in the order of the terminations.", "The slab's atoms weren't shaken in DFT, so any distortion that orders the orbitals at the face may have been missed. In our tests with a U on six faces whose ions have a choice of orbitals, shaking lowered two surface energies, by 12 and 23%.", "The slab is bare and stoichiometric. A learned potential (PET-OMat) chose its cut and starting positions, from which r²SCAN relaxed it, with its middle held. A reconstruction may have been missed.", "The values leave out spin–orbit coupling.", "The remaining notes are on the crystal's structure and ground state.", "The magnetic orders were compared without spin–orbit coupling, which is strong on Ir, and can change which is lowest.", "r²SCAN can choose the wrong magnetic order, or give one to a crystal that really has none."], "caution": "The crystal's structure or ground state is in some doubt; see the notes after the results.", "values": {"mean_surface_energy_J_per_m2": 0.96, "ionisation_energy_eV": [3.73, 4.2], "electron_affinity_eV": [2.99, 3.46], "filled_surface_states_above_valence_top_eV": 0.18, "mean_tensile_surface_stress_averaged_over_directions_N_per_m": 0.5, "outer_atoms_move_out_from_slab_middle_A": [{"O": -0.02}, {"O": -0.18}], "moment_within_spheres_of_topmost_atoms_μB": [{"Ir": 1.15}, {"Ir": 0.98}], "their_moment_within_spheres_in_the_crystal_μB": [{"Ir": 1.17}, {"Ir": 1.17}]}, "structure": {"cell": {"a": 10.417, "b": 6.01, "c": 6.116, "beta": 125.07}, "sites": [["Ba", "4i", 0.247, 0, 0.7421], ["Sr", "2a", 0, 0, 0], ["Ir", "2d", 0, 0.5, 0.5], ["O", "4i", 0.2787, 0, 0.2177], ["O", "8j", 0.0336, 0.2737, 0.3139]], "relaxed_in": "r²SCAN", "starting_structure": "a measured one from the Crystallography Open Database", "slab": {"atoms": 100, "thickness_A": 21.4, "surface_cell": {"a": 8.53, "b": 8.58, "gamma": 90.6}}}, "ground_state": {"method": "r²SCAN", "program": "dft", "energy_above_hull_meV_per_atom": 0, "magnetic_order": "antiferromagnetic"}, "notes_on_the_results": {"notes": ["A calculation of the band edges in HSE06 failed.", "The remaining notes are on the crystal's structure and ground state.", "The crystal's relaxation began in space group R-3m with 10 atoms in the primitive cell, and didn't keep that symmetry.", "Without a U, the gap in r²SCAN of a compound with moments on an open d shell can be several times too narrow."]}, "run_times": {"this_property": ["The learned potential PET-OMat, first guess at the structure, which DFT may not use (20 atoms): 9 s on 4 vCPUs (Intel Xeon).", "The learned potential PET-OMat, screening and relaxations of candidate slabs, 3 runs (at most 96 atoms): from 91 s (1 face) to 4.9 min (12 faces) on 16 vCPUs (Intel Xeon), summing to 8.0 min.", "r²SCAN single point, 17 runs (spin-polarised): from 15 s (20 atoms, 128 k-points) to 9.2 min (80 atoms, 54 k-points, cell with vacuum) on 16 vCPUs (AMD EPYC), summing to 37 min.", "r²SCAN single point (100 atoms, 54 k-points, spin-polarised, cell with vacuum): 7.6 min on 32 vCPUs (AMD EPYC).", "r²SCAN relaxation in a fixed cell, 6 runs (spin-polarised, cell with vacuum): from 1.8 min (60 atoms, 9 k-points, 5 steps) to 6.4 min (100 atoms, 12 k-points, 8 steps) on 16 vCPUs (AMD EPYC), summing to 25 min.", "r²SCAN single point with band energies, 4 runs (spin-polarised): from 11 s (20 atoms, 75 k-points, bands at 1 k-point) to 14 min (100 atoms, 16 k-points, bands at 20 k-points, cell with vacuum) on 16 vCPUs (AMD EPYC), summing to 25 min.", "r²SCAN single point with band energies (20 atoms, 24 k-points, bands at 1 k-point, spin-polarised): 13 s on 4 vCPUs (AMD EPYC).", "HSE06 single point with band energies (20 atoms, 24 k-points, bands at 3 k-points, spin-polarised): 35 s on 16 vCPUs (AMD EPYC).", "HSE06 single point, unfinished, 3 runs (60 atoms, spin-polarised, cell with vacuum): from 5.0 h (4 k-points) to 5.0 h (6 k-points) on 16 vCPUs (AMD EPYC), summing to 15 h.", "r²SCAN single point (80 atoms, 15 k-points, spin-polarised, cell with vacuum): 26 min on 16 vCPUs (AMD EPYC).", "Together these used 276 vCPU-hours.", "These runs were for 5 cuts of its faces together."]}}